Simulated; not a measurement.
{"formula": "BaCu3O4", "space_group": "Cmmm", "property": "electronic permittivity and Born charges", "method": {"name": "HSE06 perturbation theory, with the ions held, on the structure from r²SCAN, in its magnetic order", "program": "dft", "known_error": "In our tests of HSE06 on 15 magnetic insulators, beside four in which it gave no value or didn't finish, the electronic permittivity was typically 6% from the measured one, and no crystal's mean error was much over 10%, except in two compounds of Eu, whose values were 20 and 51% too high."}, "notes": ["The indices and the reflectance, at normal incidence, hold well below the gap and above the vibrations, and the polarisability is by Clausius and Mossotti's relation. A single permittivity is a mean over directions, and the single index and the reflectance follow from the mean electronic permittivity. The principal indices are listed lowest first, and the birefringence is their spread.", "Tensors have x along a and y in the plane of a and b, and a Born tensor is that of the atom at its site's listed position, with a row for each direction of the field. An element's sites are numbered in the structure's order.", "The structure's stability wasn't tested in HSE06.", "The remaining notes are on the crystal's structure and ground state.", "r²SCAN can choose the wrong magnetic order, or give one to a crystal that really has none."], "caution": "Some of these results are doubtful; see the notes after them.", "values": {"electronic_permittivity": 4.24, "refractive_index": 2.06, "principal_refractive_indices": [1.734, 2.193, 2.214], "birefringence": 0.479, "reflectance_below_the_gap": 0.12, "electronic_polarisability_Å3_per_formula_unit": 14.8, "electronic_permittivity_tensor": [[4.81, 0, 0], [0, 4.9, 0], [0, 0, 3.01]], "born_charges_e": [{"site": "Ba", "mean": 2.79, "tensor": [[2.52, 0, 0], [0, 2.5, 0], [0, 0, 3.36]]}, {"site": "Cu1", "mean": 1.86, "tensor": [[2.32, 0, 0], [0, 2.85, 0], [0, 0, 0.4]]}, {"site": "Cu2", "mean": 1.75, "tensor": [[2.51, 0, 0], [0, 2.33, 0], [0, 0, 0.4]]}, {"site": "O", "mean": -2.04, "tensor": [[-2.46, 0.4, 0], [0.13, -2.51, 0], [0, 0, -1.14]]}]}, "structure": {"cell": {"a": 5.508, "b": 10.973, "c": 3.955}, "sites": [["Ba", "2a", 0, 0, 0], ["Cu", "2c", 0.5, 0, 0.5], ["Cu", "4j", 0, 0.2472, 0.5], ["O", "8q", 0.2425, 0.3721, 0.5]], "relaxed_in": "r²SCAN", "starting_structure": "a calculated one from the Materials Project"}, "ground_state": {"method": "r²SCAN", "program": "dft", "energy_above_hull_meV_per_atom": 11, "magnetic_order": "antiferromagnetic"}, "notes_on_the_results": {"notes": ["Where the gap without exact exchange is narrow or closed, as it is here, HSE06's electronic permittivity can be far off.", "The remaining notes are on the crystal's structure and ground state.", "Learned potentials relaxed some other structures of this formula and put them higher, and DFT didn't calculate them, so one may still be lower.", "Without a U, the gap in r²SCAN of a compound with moments on an open d shell can be several times too narrow."]}, "run_times": {"this_property": ["HSE06 single point (16 atoms, 45 k-points, spin-polarised): 2.1 min on 16 vCPUs (AMD EPYC).", "HSE06 DFPT permittivity and Born charges with their ground state (16 atoms, 45 k-points, spin-polarised): 48 min on 16 vCPUs (AMD EPYC).", "Together these used 13 vCPU-hours."]}}